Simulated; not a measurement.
{"formula": "Cu3(TeO3)2Cl2", "space_group": "C2/m", "property": "electric field gradients and quadrupole couplings", "method": {"name": "r²SCAN+U+rVV10 (U = 3 eV on Cu)", "program": "dft", "known_error": "In our tests on 74 crystals, none a known magnet or with a U, 83 quadrupole couplings lay typically 10% from the measured ones, but small ones can be far off, and in four salts with nearly degenerate d orbitals Fe's Mössbauer splittings were mostly 1.6 to 3 times too large."}, "notes": ["The gradients are for atoms at rest. Vzz is the tensor's principal value of largest size. A coupling is the size of eQVzz/h, for the isotope's tabulated quadrupole moment Q (Stone, IAEA, INDC(NDS)-0833, 2021). A site's number counts its element's sites in the structure's order.", "Spin–orbit coupling is left out, which can move the gradients at and beside Te. In our tests it moved some heavy elements' by next to nothing, and Bi's in Bi₂Se₃ by over half.", "The gradients are those of the magnetic state, whose order, uneven filling of the orbitals or slight distortion can give a site a gradient or an asymmetry that the structure's symmetry forbids. Where it makes a site's atoms differ, the largest is given. An NQR line leaves out the hyperfine field of that order, which would split it.", "The remaining notes are on the crystal's structure and ground state.", "In our tests on ten oxides and oxychlorides of divalent Cu, the gap in r²SCAN with a U missed measured ones by 0.4 eV on average, and was from 1.0 too narrow to 0.4 too wide.", "r²SCAN+U+rVV10 can choose the wrong magnetic order, or give one to a crystal that really has none."], "caution": "The crystal's structure or ground state is in some doubt; see the notes after the results.", "values": {"sites": {"Cu1": {"Vzz_1e21_V_per_m2": -12.6, "asymmetry": 0.41, "Vzz_axis": "at 89° to its shortest bond (to O)", "isotope": "63Cu", "quadrupole_coupling_size_MHz": 67.1, "highest_NQR_line_MHz": 34.5}, "Cu2": {"Vzz_1e21_V_per_m2": 17.4, "asymmetry": 0.64, "Vzz_axis": "along b (towards a neighbouring O)", "isotope": "63Cu", "quadrupole_coupling_size_MHz": 92.3, "highest_NQR_line_MHz": 49.2}, "Te": {"Vzz_1e21_V_per_m2": -46.4, "asymmetry": 0.33}, "Cl": {"Vzz_1e21_V_per_m2": 8.39, "asymmetry": 0.77, "isotope": "35Cl", "quadrupole_coupling_size_MHz": 16.6, "highest_NQR_line_MHz": 9.07}, "O1": {"Vzz_1e21_V_per_m2": 11.5, "asymmetry": 0.38, "isotope": "17O", "quadrupole_coupling_size_MHz": 7.1, "highest_NQR_line_MHz": 2.07}, "O2": {"Vzz_1e21_V_per_m2": -10.7, "asymmetry": 0.7, "isotope": "17O", "quadrupole_coupling_size_MHz": 6.64, "highest_NQR_line_MHz": 1.85}}}, "structure": {"cell": {"a": 9.268, "b": 6.249, "c": 7.813, "beta": 108.12}, "sites": [["Cu", "2a", 0, 0, 0], ["Cu", "4i", 0.4169, 0, 0.1483], ["Te", "4i", 0.1619, 0, 0.7252], ["Cl", "4i", 0.291, 0, 0.3596], ["O", "4i", 0.3611, 0, 0.8681], ["O", "8j", 0.0814, 0.1958, 0.8598]], "relaxed_in": "r²SCAN+U+rVV10 (U = 3 eV on Cu)", "starting_structure": "a calculated one, made by putting other elements into a structure from the Materials Project or the Crystallography Open Database and relaxing it with the learned potential PET-OMat"}, "ground_state": {"method": "r²SCAN+U+rVV10", "program": "dft", "energy_above_hull_meV_per_atom": 21, "magnetic_order": "antiferromagnetic"}, "notes_on_the_results": {"notes": ["By Löwdin's projections, Cu1's d orbitals hold 9.27 electrons, and dxy + dx²−y² − (dxz + dyz)/2 − dz² is −0.64, with z along the axis of Vzz; Cu2's d orbitals hold 9.26 electrons, and dxy + dx²−y² − (dxz + dyz)/2 − dz² is +0.63, with z along the axis of Vzz. These counts move charge from anions to cations, so they compare only between sites with like neighbours, and to about 0.03 electron. A positive imbalance makes Vzz more positive, but uneven p orbitals, which aren't counted, often outweigh it.", "The remaining notes are on the crystal's structure and ground state.", "The electrons with a U may settle in several states, and this is the lowest that a search found in this cell."]}, "run_times": {"this_property": ["r²SCAN+U+rVV10 single point with electric field gradients (26 atoms, 100 k-points, spin-polarised): 91 s on 16 vCPUs (Intel Xeon).", "r²SCAN+U+rVV10 single point (26 atoms, 100 k-points, spin-polarised): 1.7 min on 16 vCPUs (Intel Xeon).", "Together these used 51 vCPU-minutes."]}}